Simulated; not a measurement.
{"formula": "Li3Bi2ScS6", "space_group": "C2/m", "property": "relaxed structure and formation energy", "method": {"name": "r²SCAN", "program": "dft", "known_error": "On compounds other than oxides and halides in our tests, it missed measured formation enthalpies by 0.06 eV per atom and volumes by 1.6% on average. Its competing phases and elements may have used any of our builds. Put on one zero, their energies agreed within 0.13 meV per atom in nine of ten, but about one magnetic run in fifty ended in another state."}, "notes": ["A learned potential took the relaxation's first steps, and DFT finished it. No distortion of lower symmetry was looked for, except any that an order of spins or orbitals brings, so the crystal may be unstable against one.", "The values with spin–orbit coupling rest on a further run, with no atom moved. All the others leave it out. In our tests on four compounds of Pb, formation energies lay 0.12 eV per atom below measured enthalpies on average without the coupling, and 0.03 below with it.", "The hull is built from a list of measured and predicted phases of these elements, in the same method. Most of those were relaxed by a learned potential and then loosely by DFT, which in a few left the potential's cell as it was.", "In our tests the cohesive energies of 22 transition metals missed by 0.4 eV per atom on average, and a compound carries its elements' errors in proportion.", "Without spin–orbit coupling, which lowers free atoms of Tl, Pb, Bi and Po, the cohesive energy is too high.", "A label such as Li1 counts that element's sites, in the structure's order.", "Our list of phases has no other structure of this formula, so none was compared.", "Without spin–orbit coupling, the gap in r²SCAN of a compound of Pb, Bi or Po can be far wider than the real one, as it is in PbTe and Bi₂Te₃.", "With spin–orbit coupling a gap in r²SCAN is usually too narrow, so it needn't be nearer the real one than the gap without."], "structure": {"cell": {"a": 6.746, "b": 11.701, "c": 6.603, "beta": 109.94}, "sites": [["Li", "2a", 0, 0, 0], ["Li", "4g", 0, 0.334, 0], ["Bi", "4h", 0, 0.1666, 0.5], ["Sc", "2d", 0, 0.5, 0.5], ["S", "4i", 0.2702, 0, 0.7489], ["S", "8j", 0.2409, 0.3437, 0.7528]], "relaxed_in": "r²SCAN", "before_relaxation": {"source": "a calculated one from the Alexandria database", "space_group": "C2/m", "cell": {"a": 6.765, "b": 11.729, "c": 6.622, "beta": 110.03}, "sites": [["Li", "2a", 0, 0, 0], ["Li", "4g", 0, 0.3316, 0], ["Bi", "4h", 0, 0.1664, 0.5], ["Sc", "2d", 0, 0.5, 0.5], ["S", "4i", 0.2716, 0, 0.7503], ["S", "8j", 0.2413, 0.3439, 0.754]]}}, "values": {"formation_energy_eV_per_atom": -1.226, "energy_above_hull_meV_per_atom": 15, "cohesive_energy_eV_per_atom": 3.81, "band_gap_eV": 2.1, "gap_is_direct": false, "least_direct_gap_eV": 2.42, "density_g_per_cm3": 4.58, "volume_Å3_per_atom": 20.42, "magnetic_order": "none", "formation_energy_with_spin_orbit_eV_per_atom": -1.164, "band_gap_with_spin_orbit_eV": 1.53, "least_direct_gap_with_spin_orbit_eV": 1.88, "dimensions_of_bonding": 3, "is_polar": false, "nearest_neighbours_Å": {"Sc–S": 2.62, "Li–S": 2.67, "Bi–S": 2.79}, "neighbours": {"Li1": "6 S (4 at 2.67 and 2 at 2.85 Å) [LiS₆ octahedron, angles 87 to 93°]", "Li2": "6 S (2 at 2.67, 2 at 2.68 and 2 at 2.85 Å) [LiS₆ octahedron, angles 86 to 94°]", "Bi": "6 S (2 at 2.79, 2 at 2.80 and 2 at 2.81 Å) [BiS₆ octahedron, angles 85 to 92°]", "Sc": "6 S (2 at 2.62 and 4 at 2.63 Å) [ScS₆ octahedron]", "S1": "1 Sc at 2.62 Å, 3 Li (2 at 2.68 and 1 at 2.85 Å) and 2 Bi at 2.79 Å", "S2": "1 Sc at 2.63 Å, 3 Li (2 at 2.67 and 1 at 2.85 Å) and 2 Bi at 2.80 and 2.81 Å"}, "shortest_distances_of_other_pairs_Å": {"Li–Sc": 3.83, "Li–Bi": 3.83, "Li–Li": 3.88, "Bi–Sc": 3.9, "Bi–Bi": 3.9}, "lowest_mixture_of_other_formulas": [{"formula": "LiBiS2", "space_group": "R-3m", "share_of_atoms": 0.667, "formation_energy_eV_per_atom": -0.849, "structure_is_from": "the Materials Project"}, {"formula": "LiScS2", "space_group": "R-3m", "share_of_atoms": 0.333, "formation_energy_eV_per_atom": -2.023, "structure_is_from": "the Materials Project"}], "energy_above_that_mixture_meV_per_atom": 15}, "notes_on_the_results": {"notes": ["Through its 6 S, each Li shares edges with 6 Li, 4 Bi and 2 Sc, and corners with 4 Bi and 2 Sc. Through its 6 S, Bi shares edges with 6 Li, 3 Bi and 3 Sc, and corners with 6 Li. Through its 6 S, Sc shares edges with 6 Li and 6 Bi, and corners with 6 Li.", "The formation energy is relative to bcc Li, rhombohedral Bi, hcp Sc (ferromagnetic in r²SCAN, unlike the real metal; the moments lower that metal by about 40 meV per Sc atom) and orthorhombic S₈.", "No moments survive from a start with parallel spins.", "The band gap is indirect, from the zone-boundary point k = (0, 1, 0) to Γ. The least direct gap lies at the zone-boundary point k = (0, 1, 0). Here k is in the reciprocal axes of the conventional cell."]}, "run_times": {"relaxation_and_ground_state": ["The learned potential PET-MAD, first guess at the structure, which DFT may not use (12 atoms): 10 s on 4 vCPUs (AMD EPYC).", "r²SCAN single point, 3 runs (12 atoms): from 13 s (3×3×3 k-mesh) to 21 s (180 k-points) on 4 vCPUs (Intel Xeon), summing to 48 s.", "r²SCAN relaxation (12 atoms, 36 k-points, 5 steps): 17 s on 4 vCPUs (Intel Xeon).", "r²SCAN single point with band energies (12 atoms, 36 k-points, bands at 97 k-points): 7 s on 16 vCPUs (Intel Xeon).", "r²SCAN single point with band energies (12 atoms, 36 k-points, bands at 11 k-points): 10 s on 4 vCPUs (Intel Xeon).", "r²SCAN+SOC single point with band energies, 2 runs (12 atoms, 3×3×3 k-mesh): 9 s (bands at 10 k-points) and 9 s (with a search for the band edges over many further k-points) on 16 vCPUs (Intel Xeon).", "Together these used 12 vCPU-minutes."]}}